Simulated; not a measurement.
{"formula": "Cu2MgSiS4", "space_group": "I-42m", "property": "point defect", "of": {"defect": "Si on Mg's site"}, "method": {"name": "HSE06 supercell at one k-point, with the atoms held where r²SCAN left them after a search in PBEsol, and corrected for its size", "program": "VASP 6.6.1, with our DFT code for the band gap and the permittivities, and pydefect 0.10.1 for the correction"}, "notes": ["Only the nearest neighbours are listed, so longer bonds may be left out.", "The remaining notes are on the crystal's structure and ground state.", "r²SCAN puts Cu's and Ag's filled d levels too high, so such a compound's gap is typically 0.6 to 1.1 eV too narrow, and can close."], "caution": "Some of these results are doubtful; see the notes after them.", "values": {"host_band_gap_eV": 2.98, "stable_charges": [2, 1, 0, -1, -2], "transition_levels": [{"charges": "+2/+1", "above_valence_band_eV": 0.9, "below_conduction_band_eV": 2.07}, {"charges": "+1/0", "above_valence_band_eV": 1.0, "below_conduction_band_eV": 1.98}, {"charges": "0/-1", "above_valence_band_eV": 2.45, "below_conduction_band_eV": 0.52}, {"charges": "-1/-2", "above_valence_band_eV": 2.57, "below_conduction_band_eV": 0.4}]}, "structure": {"cell": {"a": 5.391, "c": 10.228}, "sites": [["Cu", "4d", 0, 0.5, 0.25], ["Mg", "2a", 0, 0, 0], ["Si", "2b", 0, 0, 0.5], ["S", "8i", 0.2249, 0.2249, 0.3742]], "relaxed_in": "r²SCAN", "starting_structure": "a calculated one from the Open Quantum Materials Database"}, "ground_state": {"method": "r²SCAN", "program": "our DFT code", "energy_above_hull_meV_per_atom": 3, "magnetic_order": "none"}, "notes_on_the_results": {"notes": ["Charges from +2 to −2 were calculated, in a supercell of 48 atoms whose images lie 9.9 Å apart. There, at one mean-value k-point, away from Γ, VASP relaxed 17 defect structures with PBEsol, and then, with r²SCAN, the best at each charge that the defect held. A relaxation stops, often at its first step in the second functional, once it is predicted to gain under 4 meV more in the first or 8 meV in the second, and that gain is counted. One that runs out of steps may have up to 50 meV left. The size correction (after Kumagai and Oba) uses a static permittivity of 8.2.", "VASP then ran HSE06 on five of the defect's structures and on the perfect cell, with the atoms held. Those are the states that were stable in r²SCAN or might become so, and the hybrid hasn't tested any other charge. The valence-band top is the perfect cell's highest level, moved by r²SCAN's step from its k-point to the true top, and the gap of 3.0 eV is HSE06's by our DFT code.", "As the Fermi level rises through the gap, the defect's charge goes from +2 to +1, then 0, then −1, then −2. (+2/+1) lies 0.90 eV above the valence-band top and 2.07 eV below the conduction-band bottom. (+1/0) lies 1.00 eV above the valence-band top and 1.98 eV below the conduction-band bottom. (0/−1) lies 2.45 eV above the valence-band top and 0.52 eV below the conduction-band bottom. (−1/−2) lies 2.57 eV above the valence-band top and 0.40 eV below the conduction-band bottom.", "Counting from the valence-band top, the study from r²SCAN's energies, in the same gap, has (+2/+1) at 0.97 eV; (+1/0) at 1.16 eV; (0/−1) at 2.34 eV; (−1/−2) at 2.60 eV.", "At a charge of +2, it has 4 S at 2.23 Å, where Mg had 4 S at 2.46 Å. At a charge of +1, with one unpaired electron and 64% of the atoms' spin on one Si and two S, it has 4 S at 2.33 Å, where Mg had 4 S at 2.46 Å, and lies 0.3 Å off the site. At a charge of 0, it has 4 S at 2.42 to 2.54 Å, where Mg had 4 S at 2.46 Å, and lies 0.6 Å off the site. At a charge of −1, with one unpaired electron and 43% of the atoms' spin on one Si, it has 3 S at 2.33 to 2.84 Å and 2 Cu at 2.38 to 2.50 Å, where Mg had 4 S at 2.46 Å (of which 1 S is now 3.10 Å away), and lies 0.7 Å off the site, and 2 Cu atoms have moved 0.7 to 0.9 Å towards the defect's site. At a charge of −2, it has 2 S at 2.31 to 2.65 Å and 2 Cu at 2.36 to 2.44 Å, where Mg had 4 S at 2.46 Å (of which 2 S are now 2.85 to 3.13 Å away), and lies 0.7 Å off the site, and 2 Cu atoms have moved 1.0 Å towards the defect's site.", "The charges +1 and −1 are stable by 0.06 eV at most, which is within this method's error, so they may not all be stable. HSE06 often makes so wide a gap too narrow, by a few tenths of an eV or, in the widest, by over 2 eV, so levels may lie further from one edge or both than is given, and one just inside the true gap may be missed."], "on_the_method": {"known_error": "This sort of defect wasn't checked systematically, but donors' levels deeper than 0.1 eV were 0.3 eV from measured ones on average, and anion vacancies' 0.5 eV."}}, "run_times": {"this_property": ["Our DFT code, r²SCAN single point (8 atoms, 75 k-points): 7 s on 4 vCPUs (Intel Xeon).", "Our DFT code, HSE06 single point with band energies (8 atoms, 75 k-points, bands at 4 k-points): 22 s on 16 vCPUs (Intel Xeon).", "Our DFT code, r²SCAN single point with band energies (8 atoms, 147 k-points, bands at 4 k-points): 7 s on 4 vCPUs (Intel Xeon).", "Our DFT code, r²SCAN DFPT Γ-point phonons, permittivity and Born charges with their ground state (8 atoms, 5×5×5 k-mesh, further k-points of its own for the field's response): 21 s on 16 vCPUs (AMD EPYC).", "pydefect, finite-size charge corrections, 21 runs: 2 to 3 s each on 4 vCPUs (AMD EPYC), summing to 49 s.", "Its runs, timed or not, include those on the perfect crystal, and the semilocal search for the defect's structures."]}}